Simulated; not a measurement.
{"formula": "La2Si2O7", "space_group": "C2/m", "property": "point defect", "of": {"defect": "C on O's site", "site": ["O", "2c", 0, 0, 0.5]}, "method": {"name": "r²SCAN supercell at one k-point, searched from several starting structures in PBEsol, corrected for its size, and set against HSE06's band edges", "program": "VASP 6.6.1, with our DFT code for the band edges and the permittivity, and pydefect 0.10.1 for the correction", "known_error": "Twenty-four acceptors' levels were 0.26 eV from measured ones on average, and mostly too deep; formation energies were 0.5 eV off for Schottky and Frenkel pairs, nearly all in halides, and a like calculation of neutral oxygen vacancies was 0.8 eV off."}, "notes": ["Each charge's spin was chosen at a k-point that splits degenerate levels, and in PBEsol unless another came close there, so a higher one may be the true one. Only the nearest neighbours are listed, so longer bonds may be left out.", "The remaining notes are on the crystal's structure and ground state.", "The gap in r²SCAN is typically 20 to 30% too narrow, by our tests."], "caution": "Some of these results are doubtful; see the notes after them.", "values": {"stable_charges": null, "transition_levels": null, "formation_energy_with_fermi_level_at_valence_band_top_eV": null, "formation_energy_with_fermi_level_in_mid_gap_eV": null}, "structure": {"cell": {"a": 7.269, "b": 9.497, "c": 4.771, "beta": 100.81}, "sites": [["La", "4g", 0, 0.3029, 0], ["Si", "4i", 0.2116, 0, 0.4194], ["O", "2c", 0, 0, 0.5], ["O", "4i", 0.3647, 0, 0.7146], ["O", "8j", 0.2344, 0.1415, 0.2347]], "relaxed_in": "r²SCAN", "starting_structure": "a calculated one from the Alexandria database"}, "ground_state": {"method": "r²SCAN", "program": "our DFT code", "energy_above_hull_meV_per_atom": 62, "magnetic_order": "none"}, "notes_on_the_results": {"notes": ["Charges from +4 to −2 were calculated, in a supercell of 66 atoms whose images lie 9.5 Å apart. There, at one mean-value k-point, away from Γ, VASP relaxed 26 defect structures with PBEsol, and then, with r²SCAN, the best at each charge that the defect held. A relaxation stops, often at its first step in the second functional, once it is predicted to gain under 4 meV more in the first or 8 meV in the second, and that gain is counted. One that runs out of steps may have up to 50 meV left. The size correction (after Kumagai and Oba) uses a static permittivity of 9.8 to 11.5 by axis. Of three sites it is on the one that is lowest at a charge of −2, by 0.71 and 1.51 eV in PBEsol. Its other charges were started only there, and on another site its levels may differ.", "The band edges are HSE06's, by our DFT code, 6.2 eV apart. Aligned by the mean electrostatic potential, HSE06's valence-band top lies 0.76 eV below r²SCAN's, and its conduction-band bottom 0.37 eV above r²SCAN's, whose gap is 5.09 eV with the supercell's settings. Unless it is said below, a deep level stays put while those edges move, so its depth changes by that edge's shift.", "The defect's levels aren't settled, since at a charge of +4 the whole cell rearranged. Started from the same rearrangement, the perfect supercell gains nothing that matters in PBEsol, so the rearrangement is the defect's own, and reaches too far for this cell.", "The study goes on without counting those runs of the defect, so none of the numbers below is settled. That leaves no calculated state at a charge of +4, though one there may be stable. It may lie far lower, so any formation energy below may be far too high, and any charge beyond those that were calculated is a guess. As the Fermi level rises through the gap, the defect's charge goes from +3 to +2, then 0, then −1, then −2. (+3/+2) lies 1.18 eV above the valence-band top and 5.05 eV below the conduction-band bottom. (+2/0) lies 1.63 eV above the valence-band top and 4.59 eV below the conduction-band bottom. It takes more than one electron at once, but there the charge +1 lies 0.08 eV higher, so near that a negative U isn't shown. (0/−1) lies 3.37 eV above the valence-band top and 2.85 eV below the conduction-band bottom. (−1/−2) lies 4.27 eV above the valence-band top and 1.96 eV below the conduction-band bottom.", "At a charge of −2, it has 2 Si at 1.77 Å, where O had 2 Si at 1.65 Å, and lies 0.8 Å off the site. At a charge of −1, with one unpaired electron and 71% of the atoms' spin on one C, it has 2 Si at 1.81 Å, where O had 2 Si at 1.65 Å, and lies 0.6 Å off the site. At a charge of 0, with two unpaired electrons and 72% of the atoms' spin on one C, it has 2 Si at 1.82 Å, where O had 2 Si at 1.65 Å. At a charge of +2, it has 1 O at 1.31 Å and 1 Si at 1.80 Å, where O had 2 Si at 1.65 Å (of which 1 Si is now 1.91 Å away), and one O atom has moved 1.4 Å towards the defect's site. At a charge of +3, with one unpaired electron and 68% of the atoms' spin on one C and one O, it has 1 O at 1.21 Å, where O had 2 Si at 1.65 Å (of which 2 Si are now 1.94 to 2.98 Å away), and one O atom has moved 1.7 Å towards the defect's site.", "Formation energy, not settled: 3.48 eV with the Fermi level in mid-gap (−0.96 eV at the valence-band top and −1.33 eV at the conduction-band bottom), under the conditions of growth that favour the defect most, with chemical potentials, counted from the elements at 0 K, of 0.00 eV for C and −4.23 eV for O, in equilibrium with elemental C, solid SiO₂ from the Materials Project and solid SiC from the Materials Project. Where the energy is below zero, the defect would form until it had moved the Fermi level. These energies put the crystal 16 meV per atom above its competing phases of other formulas, which is within the functional's error, so it is taken as level with them, which narrows the chemical potentials' range or fixes them.", "At a charge of −1 the defect can capture a hole from the valence-band top, which frees 3.37 eV. Its luminescence isn't settled, since its levels aren't, so these numbers are only for information. The atoms then move, by 7.2 amu^½ Å in mass-weighted distance, and give 1.26 eV to phonons, so the emission peaks at 2.11 eV. Of that relaxation, 0.41 eV is the correction for the cell's size, mostly for the ions' polarisation beyond it. The motion and its forces are only those within the cell. By the forces that set off that motion, the phonons' mean energy is 63 meV, and so the Huang–Rhys factor is 20. That makes the band 0.66 eV wide at half its height in the cold, and 0.72 eV at 300 K. The two states' parabolas cross 0.89 eV up, which is the classical barrier to capture without light. Any error in HSE06's gap passes into these energies.", "At a charge of +4 at least one starting structure didn't settle, or rearranged the whole cell, and is left out. Much of the conduction-band bottom lies on La, whose 4f levels r²SCAN misplaces, so the defect's levels are less sure than usual.", "These further numbers aren't settled. A state at a charge of +4 isn't counted, since the whole cell rearranged. If it is counted, then by r²SCAN's own states, at +4, +3, +2, +1, 0, −1 and −2, (+4/0) lies 2.67 eV above the valence-band top.", "The remaining notes are on the crystal's structure and ground state.", "The crystal lies 62 meV per atom above another structure of this formula, in space group P4_1."]}, "run_times": {"this_property": ["Our DFT code, r²SCAN single point (11 atoms, 75 k-points): 8 s on 4 vCPUs (AMD EPYC).", "Our DFT code, HSE06 single point with band energies (11 atoms, 36 k-points, bands at 3 k-points): 42 s on 16 vCPUs (AMD EPYC).", "Our DFT code, r²SCAN single point with band energies (11 atoms, 135 k-points, bands at 4 k-points): 10 s on 4 vCPUs (AMD EPYC).", "Our DFT code, r²SCAN DFPT Γ-point phonons, permittivity and Born charges with their ground state (11 atoms, 75 k-points, further k-points of its own for the field's response): 17 s on 16 vCPUs (AMD EPYC).", "pydefect, finite-size charge corrections, 31 runs: 2 to 4 s each on 4 vCPUs, summing to 67 s.", "Its runs, timed or not, include those on the perfect crystal, and any on an element, but not those behind its hull of competing phases."]}}